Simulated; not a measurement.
{"formula": "ScNiSi", "space_group": "Pnma", "property": "plasma frequency and Fermi velocity", "method": {"name": "r²SCAN", "program": "The DFT code and BoltzTraP2 26.3.1", "known_error": "In our tests on 28 metals, its plasma frequencies missed the measured ones by 13% in the median and were mostly too high, most of all in the magnets Fe and FeSn, at 1.7 and 2.6 times the measured."}, "notes": ["BoltzTraP2 interpolated the bands from 1344 irreducible k-points. The sums over the Fermi surface are at 300 K, without spin–orbit coupling. The plasma frequency is Drude's, unscreened. All electrons are taken to have one mean free path λ, which isn't calculated. Correlations that make electrons heavier are left out."], "structure": {"cell": {"a": 6.413, "b": 3.987, "c": 6.909}, "sites": [["Sc", "4c", 0.0075, 0.25, 0.203], ["Ni", "4c", 0.3173, 0.25, 0.9211], ["Si", "4c", 0.199, 0.25, 0.5937]], "relaxed_in": "r²SCAN", "starting_structure": "a calculated one from the Materials Project"}, "values": {"plasma_frequency_eV": 3.37, "rms_fermi_velocity_1e5_m_per_s": 3.83, "resistivity_times_mean_free_path_1e-16_ohm_m2": 17.2, "lowest_plasma_frequency_eV": 2.38, "highest_plasma_frequency_eV": 4.59, "resistivity_times_mean_free_path_along_best_axis_1e-16_ohm_m2": 9.37, "resistivity_times_mean_free_path_along_worst_axis_1e-16_ohm_m2": 37.4}, "ground_state": {"method": "r²SCAN", "program": "dft", "energy_above_hull_meV_per_atom": 0, "magnetic_order": "none"}, "notes_on_the_results": {"notes": ["The plasma frequency is 4.59 eV along b, 2.71 along a and 2.38 along c, with a root mean square of 3.37.", "The resistivity times λ is 9.37 × 10⁻¹⁶ Ω m² along b, 24.7 along a and 37.4 along c, with a harmonic mean of 17.2."]}, "run_times": {"this_property": ["r²SCAN single point with band energies, 8 runs (12 atoms, 240 k-points): from 10 s (bands at 81 k-points) to 24 s (bands at 524 k-points) on 16 vCPUs, summing to 2.2 min.", "BoltzTraP2, band interpolation and Boltzmann transport, 4 runs (12 atoms, 6 bands): from 3 s (81 irreducible k-points) to 10 s (1,344 irreducible k-points) on 4 vCPUs (Intel Xeon), summing to 21 s.", "Together these used 37 vCPU-minutes."]}}